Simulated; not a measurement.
{"formula": "ScZrIrPd", "space_group": "F-43m", "property": "relaxed structure and formation energy", "method": {"name": "r²SCAN", "program": "dft", "known_error": "On alloys and other crystals with few anions or none in our tests, it missed measured formation enthalpies by 0.05 eV per atom and volumes by 1.5% on average. Its competing phases and elements may have used any of our builds. Put on one zero, their energies agreed within 0.13 meV per atom in nine of ten, but about one magnetic run in fifty ended in another state."}, "notes": ["A learned potential took the relaxation's first steps, and DFT finished it. No distortion of lower symmetry was looked for, except any that an order of spins or orbitals brings, so the crystal may be unstable against one.", "The values with spin–orbit coupling rest on a further run, with no atom moved. All the others leave it out.", "The hull is built from a list of measured and predicted phases of these elements, in the same method. Most of those were relaxed by a learned potential and then loosely by DFT, which in a few left the potential's cell as it was.", "In our tests the cohesive energies of 22 transition metals missed by 0.4 eV per atom on average, and a compound carries its elements' errors in proportion.", "The states at the Fermi level are averaged over about 0.1 eV.", "Our list of phases has no other structure of this formula, so none was compared."], "values": {"formation_energy_eV_per_atom": -0.917, "energy_above_hull_meV_per_atom": 34, "cohesive_energy_eV_per_atom": 6.15, "band_gap_eV": 0.0, "states_at_fermi_level_per_eV_per_atom": 0.6, "unenhanced_sommerfeld_coefficient_mJ_per_K2_per_mol_of_atoms": 1.41, "density_g_per_cm3": 10.19, "volume_Å3_per_atom": 17.71, "magnetic_order": "none", "formation_energy_with_spin_orbit_eV_per_atom": -0.912, "band_gap_with_spin_orbit_eV": 0.0, "states_at_fermi_level_with_spin_orbit_per_eV_per_atom": 0.6, "dimensions_of_bonding": 3, "is_polar": false, "nearest_neighbours_Å": {"Sc–Ir": 2.84, "Zr–Ir": 2.84, "Zr–Pd": 2.84}, "neighbours": {"Sc": "4 Ir at 2.84 Å, 4 Pd at 2.84 Å and 6 Zr at 3.28 Å", "Zr": "4 Ir at 2.84 Å, 4 Pd at 2.84 Å and 6 Sc at 3.28 Å", "Ir": "4 Sc at 2.84 Å, 4 Zr at 2.84 Å and 6 Pd at 3.28 Å", "Pd": "4 Zr at 2.84 Å, 4 Sc at 2.84 Å and 6 Ir at 3.28 Å"}, "lowest_mixture_of_other_formulas": [{"formula": "Sc2IrPd", "space_group": "Fm-3m", "share_of_atoms": 0.5, "formation_energy_eV_per_atom": -1.041, "structure_is_from": "the Materials Project"}, {"formula": "Zr2IrPd", "space_group": "P2_1/m", "share_of_atoms": 0.5, "formation_energy_eV_per_atom": -0.863, "structure_is_by_analogy": true}], "energy_above_that_mixture_meV_per_atom": 34}, "structure": {"cell": {"a": 6.568}, "sites": [["Sc", "4a", 0, 0, 0], ["Zr", "4b", 0.5, 0.5, 0.5], ["Ir", "4c", 0.25, 0.25, 0.25], ["Pd", "4d", 0.75, 0.75, 0.75]], "relaxed_in": "r²SCAN", "before_relaxation": {"source": "a calculated one from the Alexandria database", "space_group": "F-43m", "cell": {"a": 6.605}, "sites": [["Sc", "4a", 0, 0, 0], ["Zr", "4b", 0.5, 0.5, 0.5], ["Ir", "4c", 0.25, 0.25, 0.25], ["Pd", "4d", 0.75, 0.75, 0.75]]}}, "notes_on_the_results": {"notes": ["The formation energy is relative to hcp Sc (ferromagnetic in r²SCAN, unlike the real metal; the moments lower that metal by about 40 meV per Sc atom), ω-Zr (lower in r²SCAN than its usual form), fcc Ir and fcc Pd (ferromagnetic in r²SCAN, unlike the real metal; the moments lower that metal by about 10 meV per Pd atom).", "No lower state came from starting with parallel or opposed spins."]}, "run_times": {"relaxation_and_ground_state": ["The learned potential PET-MAD, first guess at the structure, which DFT may not use (4 atoms): 13 s on 4 vCPUs (AMD EPYC).", "r²SCAN single point, 8 runs: from 5 s (4 atoms, 432 k-points, light settings) to 21 s (8 atoms, 216 k-points, spin-polarised, light settings) on 4 vCPUs (AMD EPYC), summing to 84 s.", "r²SCAN relaxation, 2 runs (4 atoms, 4 steps): 9 s (8×8×8 k-mesh) and 19 s (14×14×14 k-mesh) on 4 vCPUs (AMD EPYC).", "r²SCAN single point with band energies (4 atoms, 9×9×9 k-mesh, bands at 108 k-points): 13 s on 4 vCPUs (AMD EPYC).", "r²SCAN single point with density of states (4 atoms, 2,000 k-points): 11 s on 4 vCPUs (AMD EPYC).", "r²SCAN+SOC single point with density of states (4 atoms, 2,000 k-points): 12 s on 16 vCPUs (AMD EPYC).", "Together these used 13 vCPU-minutes."]}}